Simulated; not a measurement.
{"formula": "Pb4FeSb6S14", "space_group": "P2_1/c", "property": "relaxed structure and ground state", "method": {"name": "PBE0", "program": "dft", "in_general": "The crystal is relaxed with density functional theory in a plane-wave PAW code, using PBE0, a hybrid functional with a quarter of exact exchange, with spin. DFT starts from a learned potential's guess (PET-MAD or PET-OMat) where that lies near the starting structure, and from the starting structure too where the guess goes far. A few collinear magnetic orders are tried wherever a moment survives, and the relaxation keeps the starting symmetry unless such an order lowers it. All this is at 0 K, for perfectly ordered crystals, without zero-point energy, spin–orbit coupling, a Hubbard U or long-range dispersion forces. Here r²SCAN relaxes each crystal first and searches its magnetic orders. PBE0 then relaxes it again on a coarser k-mesh, and its energy is corrected to the usual mesh by the change that r²SCAN shows between the two. In HSE06, where we tested it, that leaves an error of about 2 meV per atom in an insulator, and up to 20 in a metal. Where both functionals give a crystal no moments and a gap of over 0.15 eV, and r²SCAN shows that the coarser mesh displaces its structure, that is corrected in the same way.", "caveats": ["Spin–orbit coupling, which is left out, may narrow this gap. In our tests on 186 insulators with lead, pooled over methods from PBE and r²SCAN to hybrids and G₀W₀, it took 0.3 eV off the gap in the median, and up to 1.4."]}, "values": {"volume_Å3_per_atom": 25.13, "density_g_per_cm3": 5.46, "formation_energy_eV_per_atom": -0.422, "band_gap_eV": 2.54, "least_direct_gap_eV": 2.71, "magnetic_order": "antiferromagnetic", "net_spin_moment_μB_per_formula_unit": 0.0, "largest_atomic_spin_moment_μB": 3.5}, "structure": {"cell": {"a": 4.093, "b": 19.463, "c": 15.782, "beta": 92.27}, "sites": [["Pb", "4e", 0.0449, 0.1394, 0.1816], ["Pb", "4e", 0.0781, 0.2445, 0.4224], ["Fe", "2a", 0, 0, 0], ["Sb", "4e", 0.349, 0.6614, 0.8756], ["Sb", "4e", 0.3505, 0.5567, 0.1054], ["Sb", "4e", 0.3858, 0.0559, 0.8159], ["S", "4e", 0.0152, 0.601, 0.5866], ["S", "4e", 0.0337, 0.0105, 0.285], ["S", "4e", 0.0638, 0.1076, 0.497], ["S", "4e", 0.1131, 0.2019, 0.715], ["S", "4e", 0.403, 0.7308, 0.4534], ["S", "4e", 0.4323, 0.6628, 0.1865], ["S", "4e", 0.4682, 0.5458, 0.4048]], "relaxed_in": "PBE0", "starting_structure": "a measured one from the Crystallography Open Database", "before_relaxation": {"space_group": "P2_1/c", "cell": {"a": 4.024, "b": 19.074, "c": 15.737, "beta": 91.89}, "sites": [["Pb", "4e", 0.0362, 0.1406, 0.1823], ["Pb", "4e", 0.0585, 0.2398, 0.4253], ["Fe", "2a", 0, 0, 0], ["Sb", "4e", 0.3814, 0.6591, 0.87], ["Sb", "4e", 0.3819, 0.5488, 0.1042], ["Sb", "4e", 0.4109, 0.0633, 0.8198], ["S", "4e", 0.0126, 0.6063, 0.5812], ["S", "4e", 0.031, 0.0038, 0.2859], ["S", "4e", 0.0452, 0.1021, 0.503], ["S", "4e", 0.077, 0.2036, 0.7243], ["S", "4e", 0.4301, 0.7309, 0.4479], ["S", "4e", 0.4492, 0.6591, 0.1826], ["S", "4e", 0.4767, 0.5437, 0.4042]]}}, "measured": ["Measured at an unlisted temperature: a = 4.024 Å, b = 19.074 Å, c = 15.737 Å and β = 91.89° (Léone et al., Solid State Sciences, 2003; COD 9012800). The relaxed volume is 4.1% larger. In the measured cell, the relaxed fractional coordinates put every atom within 0.22 Å of its measured place."], "notes_on_the_results": {"notes": ["Relaxed Pb₄FeSb₆S₁₄: space group P2_1/c, 50 atoms in the primitive cell, 25.13 Å³ per atom, 5.46 g/cm³", "Neighbours: Pb1 and Pb2 have 7 S at 2.87 to 3.44 Å [more S from 3.63 Å]. Fe has 6 S (2 at 2.39, 2 at 2.64 and 2 at 2.74 Å) [FeS₆ octahedron, uneven bonds, angles 81 to 99°]. Sb1 has 5 S (2 at 2.44 to 2.46, 2 at 2.79 to 2.88 and 1 at 3.25 Å, the nearest two 94° apart) [1 more S at 3.84 Å]. Sb2 and Sb3 have 5 S (3 at 2.44 to 2.63 and 2 at 2.98 to 3.19 Å) [more S from 3.42 Å]. S1 has 1 Fe at 2.39 Å, 2 Sb at 2.46 and 2.98 Å and 1 Pb at 3.03 Å. S2 has 4 Sb (2 at 2.55 to 2.63 and 2 at 3.13 to 3.19 Å, the nearest two 100° apart) and 1 Pb at 2.99 Å. S3 has 4 Sb (1 at 2.50 and 3 at 2.88 to 3.25 Å) and 1 Pb at 2.91 Å. S4 has 2 Sb at 2.46 and 2.79 Å (103° apart) and 2 Pb at 3.14 and 3.44 Å. S5 has 1 Sb at 2.44 Å and 3 Pb (2 at 2.87 and 1 at 3.28 Å). S6 has 1 Sb at 2.44 Å and 4 Pb at 2.95 to 3.13 Å. S7 has 1 Sb at 2.44 Å, 2 Fe at 2.64 and 2.74 Å and 2 Pb at 3.06 Å. The shortest Fe–Sb distance is 3.53 Å, Sb–Sb 3.84 Å and Pb–Fe 3.95 Å.", "DFT ends in this structure both from the starting structure and from a learned potential's guess. Those two relaxations were in r²SCAN, from whose result PBE0 went on.", "Formation energy: −0.422 eV per atom, from fcc Pb (space group Fm-3m), ferromagnetic bcc Fe (space group Im-3m), rhombohedral Sb (space group R-3m) and orthorhombic S₈ (space group Fddd).", "Magnetism: undecided, since PBE0 can't rank its best parallel and opposed orders. The results here are for the one that is antiferromagnetic, with no net moment. Spins are parallel out to 12.28 Å, and opposed in all of the Fe–Fe pairs at 12.53 Å and in all at 13.08 Å. The spins form alternating (010) layers, 9.7 Å apart. The moments within atomic spheres, whose radii are about 0.4 of each atom's shortest bond and so grow with it, are Fe ±3.50, S7 ±0.04 μB. r²SCAN searched the magnetic orders from three collinear starts, and its best with opposed spins was then relaxed in PBE0, as were parallel spins. In PBE0 it lies 0.7 meV per Fe below them, which is too little to rank them. The order that can't be ranked against this one has a net moment. In r²SCAN itself, the best order with opposed spins lies 0.6 meV per Fe below parallel spins.", "r²SCAN had relaxed the crystal to 25.02 Å³ per atom.", "Band gap (PBE0): 2.54 eV, indirect, from the zone-boundary point k = (0.5, 0, −0.5) to Γ. The least direct gap is 2.71 eV, at Γ. Spin–orbit coupling, which is left out, may narrow this gap. In our tests on 186 insulators with lead, pooled over methods from PBE and r²SCAN to hybrids and G₀W₀, it took 0.3 eV off the gap in the median, and up to 1.4. On this structure r²SCAN's gap is 0.66 eV, from a point near k = (0.3, 0.17, −0.22) to Γ, and its least direct gap is 0.93 eV. Here k is in the reciprocal axes of the conventional cell."]}, "run_times": {"this_calculation": ["The learned potential PET-OMat, first guess at the structure, which DFT may not use (50 atoms): 16 s on 4 vCPUs (AMD EPYC).", "r²SCAN single point, 11 runs (50 atoms): from 12 s (10 k-points, light settings) to 3.9 min (48 k-points, spin-polarised) on 16 vCPUs, summing to 12 min.", "r²SCAN relaxation, 4 runs (50 atoms, spin-polarised): from 84 s (40 k-points, 2 steps) to 5.5 min (16 k-points, 11 steps) on 16 vCPUs, summing to 13 min.", "PBE0 single point, 3 runs (50 atoms, 4 k-points, spin-polarised): 2.0 to 2.8 min each on 32 vCPUs, summing to 7.3 min.", "PBEsol+U single point, 2 runs (50 atoms, 4 k-points, spin-polarised): 12 to 16 s each on 16 vCPUs (AMD EPYC).", "PBEsol+U single point, 2 runs (50 atoms, 4 k-points, spin-polarised): 2.6 to 4.7 min each on 4 vCPUs (Intel Xeon).", "PBEsol+U search for the lowest filling of the orbitals (50 atoms, 4 k-points, spin-polarised, light settings): 78 s on 16 vCPUs (AMD EPYC).", "PBEsol+U search for the lowest filling of the orbitals (50 atoms, 4 k-points, spin-polarised, light settings): 14 min on 4 vCPUs (Intel Xeon).", "PBE0 single point, 2 runs (50 atoms, 4 k-points, spin-polarised): 26 to 40 min each on 32 vCPUs (AMD EPYC).", "PBE0 relaxation, 2 runs (50 atoms, 4 k-points, spin-polarised, 7 steps): 6.5 to 8.7 min each on 32 vCPUs (AMD EPYC).", "r²SCAN single point with band energies, 2 runs (50 atoms, 40 k-points, spin-polarised): 1.8 min (bands at 22 k-points) and 4.5 min (bands at 87 k-points) on 16 vCPUs (AMD EPYC).", "PBE0 single point with band energies (50 atoms, 4 k-points, bands at 4 k-points, spin-polarised): 8.0 min on 32 vCPUs (Intel Xeon).", "Together these used 61 vCPU-hours."]}}